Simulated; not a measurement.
{"material": "amorphous Fe₇₂B₁₉Ta₉", "nominal_atomic_percent": {"B": 19.0, "Fe": 72.0, "Ta": 9.0}, "how_its_cells_were_made": "The learned potential PET-OMat-S 1.0 cooled 4 melts of about 100 atoms (starting temperature 3700 to 4000 K) at 100 to 110 K/ps, with its pressure corrected to DFT's, to 45% of their starting temperature, and then to 300 K in a few ps. VASP, in r²SCAN at one k-point, with collinear spin from a ferromagnetic start, then relaxed each glass's atoms and volume at 0 K. So fast a quench leaves more disorder than a real glass has, and the composition may really crystallise or unmix.", "cell": "Number 3 of 4. One cell's values scatter about the glass's.", "atoms_in_the_cell": {"B": 19, "Fe": 72, "Ta": 9}, "structure": {"method": "A learned potential's quench, relaxed in r²SCAN by VASP.", "cubic_cell_side_angstrom": 10.385, "positions_angstrom": {"B": [[6.2, 6.54, 7.37], [9.07, 1.01, 8.08], [7.72, 7.5, 7.71], [4.16, 5.66, 1.68], [2.83, 9.4, 1.6], [6.25, 0.11, 7.39], [2.47, 1.15, 9.38], [7.49, 4.93, 2.41], [5.5, 5.56, 8.68], [8.47, 4.4, 3.99], [0.35, 4.39, 5.99], [5.43, 3.48, 0.34], [9.75, 10.23, 9.21], [1.66, 9.61, 5.85], [1.69, 3.36, 5.79], [10.33, 0.55, 0.48], [9.24, 7.74, 4.54], [6.2, 2.8, 5.73], [6.02, 7.56, 0.85]], "Fe": [[2.22, 9.71, 3.8], [3.34, 8.34, 5.99], [3.6, 0.55, 5.45], [7.59, 6.39, 5.8], [10.07, 5.06, 10.09], [0.28, 7.23, 3.01], [10.22, 3.17, 4.29], [7.8, 9.6, 8.5], [6.26, 3.54, 8.95], [0.7, 9.39, 1.97], [5.35, 2.42, 3.74], [1.37, 1.22, 5.46], [0.93, 3.98, 7.86], [7.8, 5.52, 8.67], [4.05, 3.47, 5.56], [3.9, 4.85, 10.1], [9.06, 3.36, 8.7], [6.45, 4.49, 4.42], [8.21, 6.47, 3.41], [4.07, 2.37, 9.56], [9.95, 2.67, 0.81], [5.99, 0.94, 9.22], [3.68, 2.92, 1.57], [1.35, 3.55, 2.08], [8.59, 8.67, 2.64], [5.64, 4.15, 2.14], [8.45, 4.08, 6.26], [2.21, 5.8, 6.25], [4.03, 0.14, 0.17], [4.82, 6.39, 5.47], [7.93, 2.83, 2.54], [5.95, 4.51, 6.85], [0.49, 1.62, 9.1], [8.86, 0.63, 2.0], [0.13, 10.11, 7.24], [9.95, 2.18, 6.57], [4.92, 8.95, 4.4], [7.36, 1.98, 7.4], [7.3, 8.53, 4.66], [6.35, 7.56, 9.2], [1.89, 3.43, 9.97], [6.07, 8.53, 6.65], [5.99, 1.7, 1.24], [4.92, 9.07, 2.04], [1.43, 8.05, 7.48], [9.79, 5.76, 4.94], [8.28, 1.38, 10.07], [3.93, 0.67, 2.77], [5.91, 0.71, 5.5], [3.61, 4.37, 7.82], [9.74, 4.88, 2.27], [0.95, 7.72, 5.23], [10.02, 5.95, 7.36], [4.9, 1.97, 7.31], [8.17, 0.05, 6.25], [0.53, 1.39, 2.9], [5.98, 5.61, 0.31], [1.97, 1.17, 1.05], [3.82, 4.75, 3.54], [0.53, 7.2, 0.72], [4.75, 9.3, 8.48], [9.19, 8.15, 6.54], [1.5, 5.03, 4.06], [2.09, 5.59, 1.4], [8.0, 2.14, 4.78], [9.27, 9.17, 0.42], [2.59, 2.47, 3.9], [4.09, 6.91, 7.87], [7.8, 3.98, 0.48], [2.48, 2.2, 7.49], [2.63, 10.28, 7.67], [9.66, 7.69, 8.97]], "Ta": [[2.95, 7.31, 3.2], [8.21, 6.74, 0.83], [1.82, 6.12, 9.07], [1.52, 9.38, 9.81], [5.85, 6.79, 2.95], [6.8, 9.58, 0.53], [3.83, 7.59, 0.26], [9.9, 9.99, 4.45], [6.8, 0.18, 3.3]]}}, "density": {"method": "The volume that VASP's r²SCAN gave after the learned potential's quench.", "known_error": "Against 31 measured amorphous metals it was 3% high on average, and its root-mean-square error in a change was 9%.", "g_per_cm3": 8.68}}